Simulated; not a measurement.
{"formula": "FrBi2S4", "space_group": "P-1", "property": "Bader charges", "method": {"name": "r²SCAN+rVV10, with Bader's analysis of the density", "program": "our DFT code", "known_error": "In our tests on over 100 crystals, our DFT code's and VASP's mean charges of an element differed by 0.01 e in the median, and by about 0.3 e at most, in perchlorates, where our DFT code's match a calculation with all the electrons."}, "notes": ["Sites are numbered by element in the order of the structure's list, and are given only where an element's atoms differ by 0.05 e or more.", "A Bader charge is not an oxidation state: in a salt it's usually smaller, and in an alloy it also counts how the atoms share the space.", "Our own script averages the atoms' charges, and gives any maximum of the density on a bond between two like atoms of a non-metal or metalloid to those atoms.", "The values leave out spin–orbit coupling.", "The remaining notes are on the crystal's structure and ground state.", "Nearly all the compounds of Fr from which the hull is built are copies of like elements' compounds, so a missing competing phase is likelier than usual.", "Without spin–orbit coupling, the gap in r²SCAN+rVV10 of a compound of Pb, Bi or Po can be far wider than the real one, as it is in PbTe and Bi₂Te₃.", "With spin–orbit coupling a gap in r²SCAN+rVV10 is usually too narrow, so it needn't be nearer the real one than the gap without."], "values": {"mean_charges_e": {"Fr": 0.83, "Bi": 1.26, "S": -0.84}, "charges_of_unlike_sites_e": {"S1": -0.93, "S2": -0.95, "S3": -0.92, "S4": -0.54}, "mean_basin_volumes_Å3": {"Fr": 39.1, "Bi": 24.7, "S": 29.8}}, "structure": {"cell": {"a": 6.18, "b": 7.051, "c": 10.174, "alpha": 81.08, "beta": 88.13, "gamma": 71.64}, "sites": [["Fr", "2i", 0.181, 0.1695, 0.061], ["Bi", "2i", 0.1509, 0.1857, 0.5541], ["Bi", "2i", 0.442, 0.5873, 0.6829], ["S", "2i", 0.0689, 0.4938, 0.7025], ["S", "2i", 0.2549, 0.8319, 0.412], ["S", "2i", 0.2978, 0.9285, 0.7697], ["S", "2i", 0.4011, 0.5861, 0.0675]], "relaxed_in": "r²SCAN+rVV10", "starting_structure": "a guess, made by putting other elements into another crystal's structure, with its cell estimated from like compounds, by learned potentials and a fit to DFT's volumes"}, "ground_state": {"method": "r²SCAN+rVV10", "program": "our DFT code", "energy_above_hull_meV_per_atom": 31, "magnetic_order": "none"}, "run_times": {"this_property": ["Our DFT code, r²SCAN+rVV10 single point with Bader charges (14 atoms, 100 k-points): 23 s on 16 vCPUs (AMD EPYC)."]}}